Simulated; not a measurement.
{"formula": "Cs4Cu2BiAs", "space_group": "Amm2", "property": "relaxed structure and formation energy", "method": {"name": "r²SCAN+rVV10", "program": "dft"}, "notes": ["A learned potential took the relaxation's first steps, and DFT finished it. No distortion of lower symmetry was looked for, except any that an order of spins or orbitals brings, so the crystal may be unstable against one.", "The values with spin–orbit coupling rest on a further run, with no atom moved. All the others leave it out.", "The hull is built from a list of measured and predicted phases of these elements, in the same method. Most of those were relaxed by a learned potential and then loosely by DFT, which in a few left the potential's cell as it was.", "In our tests the cohesive energies of 22 transition metals missed by 0.4 eV per atom on average, and a compound carries its elements' errors in proportion.", "Without spin–orbit coupling, which lowers free atoms of Tl, Pb, Bi and Po, the cohesive energy is too high.", "A label such as Cs1 counts that element's sites, in the structure's order.", "The formation energy is relative to bcc Cs, fcc Cu, rhombohedral Bi and grey As.", "Our list of phases has no other structure of this formula, so none was compared.", "The gap in r²SCAN+rVV10 is typically 20 to 30% too narrow, by our tests."], "values": {"formation_energy_eV_per_atom": -0.395, "energy_above_hull_meV_per_atom": 39, "cohesive_energy_eV_per_atom": 2.52, "band_gap_eV": 1.23, "gap_is_direct": false, "least_direct_gap_eV": 1.24, "density_g_per_cm3": 5.3, "volume_Å3_per_atom": 36.92, "magnetic_order": "none", "formation_energy_with_spin_orbit_eV_per_atom": -0.387, "band_gap_with_spin_orbit_eV": 1.14, "least_direct_gap_with_spin_orbit_eV": 1.19, "dimensions_of_bonding": 3, "is_polar": true, "nearest_neighbours_Å": {"Cu–As": 2.3, "Cu–Bi": 2.6, "Cs–Cu": 3.6}, "neighbours": {"Cs1": "2 Cu at 3.60 Å, 7 Cs at 3.68 to 4.39 Å, 2 As at 3.83 Å and 2 Bi at 3.92 and 4.10 Å [1 more Bi at 4.47 Å]", "Cs2": "4 Cu (2 at 3.67 and 2 at 4.16 Å), 2 As at 3.67 and 3.86 Å, 7 Cs at 3.96 to 4.27 Å and 2 Bi at 4.01 Å", "Cu": "1 As at 2.30 Å, 1 Bi at 2.60 Å, 1 Cu at 2.68 Å and 6 Cs (2 at 3.60, 2 at 3.67 and 2 at 4.16 Å) [1 more Cu at 3.94 Å]", "Bi": "2 Cu at 2.60 Å (99° apart) and 8 Cs (2 at 3.92, 4 at 4.01 and 2 at 4.10 Å) [2 more Cs at 4.47 Å]", "As": "2 Cu at 2.30 Å (72° apart) and 8 Cs (2 at 3.67, 4 at 3.83 and 2 at 3.86 Å)"}, "lowest_mixture_of_other_formulas": [{"formula": "Cs2CuAs", "space_group": "Cmcm", "share_of_atoms": 0.5, "formation_energy_eV_per_atom": -0.447, "structure_is_by_analogy": true}, {"formula": "Cs2Bi", "space_group": "Pnma", "share_of_atoms": 0.375, "formation_energy_eV_per_atom": -0.561, "structure_is_by_analogy": true}, {"formula": "Cu", "share_of_atoms": 0.125}], "energy_above_that_mixture_meV_per_atom": 39}, "structure": {"cell": {"a": 6.628, "b": 11.518, "c": 7.738}, "sites": [["Cs", "4d", 0, 0.1598, 0], ["Cs", "4e", 0.5, 0.1717, 0.3331], ["Cu", "4c", 0.2976, 0, 0.6929], ["Bi", "2a", 0, 0, 0.4736], ["As", "2b", 0.5, 0, 0.9336]], "relaxed_in": "r²SCAN+rVV10", "before_relaxation": {"source": "a calculated one from the Open Quantum Materials Database", "space_group": "Amm2", "cell": {"a": 6.804, "b": 11.599, "c": 7.918}, "sites": [["Cs", "4d", 0, 0.1605, 0], ["Cs", "4e", 0.5, 0.1711, 0.324], ["Cu", "4c", 0.2902, 0, 0.6876], ["Bi", "2a", 0, 0, 0.4667], ["As", "2b", 0.5, 0, 0.9203]]}}, "notes_on_the_results": {"notes": ["No moments survive from a start with parallel spins.", "The band gap is indirect, from Γ to the zone-boundary point k = (0, 0.5, 0.5). The least direct gap lies at Γ. Here k is in the reciprocal axes of the conventional cell."], "on_the_method": {"known_error": "On compounds with a large volume per atom in our tests, it missed measured formation enthalpies by 0.06 eV per atom and volumes by 1.7% on average. Its competing phases and elements may have used any of our builds. Put on one zero, their energies agreed within 0.13 meV per atom in nine of ten, but about one magnetic run in fifty ended in another state."}}, "run_times": {"relaxation_and_ground_state": ["The learned potential PET-MAD, first guess at the structure, which DFT may not use (8 atoms): 11 s on 4 vCPUs (AMD EPYC).", "r²SCAN+rVV10 single point, 2 runs (8 atoms): 9 s (3×3×3 k-mesh) and 38 s (36 k-points, spin-polarised) on 4 vCPUs (Intel Xeon).", "r²SCAN+rVV10 relaxation (8 atoms, 36 k-points, 6 steps): 38 s on 4 vCPUs (Intel Xeon).", "r²SCAN+rVV10 relaxation (8 atoms, 144 k-points, 2 steps): 13 s on 16 vCPUs (Intel Xeon).", "r²SCAN+rVV10 single point with band energies, 2 runs (8 atoms, 36 k-points): 22 s (bands at 35 k-points) and 29 s (bands at 55 k-points) on 4 vCPUs (Intel Xeon).", "r²SCAN+rVV10+SOC single point with band energies (8 atoms, 3×3×3 k-mesh, bands at 10 k-points): 10 s on 16 vCPUs (Intel Xeon).", "Together these used 16 vCPU-minutes."]}}